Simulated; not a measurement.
{"material": "amorphous SiO₂/largely crystalline HfO₂ with an oxide layer of 75% Ba and 25% Ga", "family": "dipole layers between amorphous silica and largely crystalline hafnia", "design": {"dopant": "Ba", "codopant": "Ga", "share": 25}, "added_cations_1e14_per_cm2": {"Ba": 5.44, "Ga": 1.81}, "method": "Learned potentials made this structure. NEP89 quenched the two films, and PET-MAD relaxed them, and then, with every mass set to 25 u, melted the middle of the stack at 5000 K, held it at 3200 K for 4.5 ps, cooled it to 1400 K in 9 ps and then to 100 K, and relaxed it. r²SCAN at 500 eV (PAW, Γ point, dipole correction) then relaxed it for up to 12 steps, towards 0.12 eV/Å. Atoms tagged 0 stayed where the potentials put them, and those tagged 2 moved as one body. The undoped stacks' and crystalline oxides' values were calculated beforehand in the DFT code, with the same PAW files. A threshold shift is the vacuum step of a blank, which is the same stack with a layer of HfO₂, less this stack's.", "check_against_measurements": "This method missed its check: for six elements, differences between mean shifts were 0.32 V off, where 0.25 was allowed and predicting no change gives 0.44. That supports a large change's direction, and not its size. The other quantities are unchecked. No measured shift was compared for Ba. No measured shift was compared for Ga.", "limits": "There is no silicon channel, gate metal or fixed charge, and the layer was put at the interface by hand. The potentials have no explicit long-range electrostatics. PET-MAD's energies favour large dipoles more than r²SCAN's do, so it probably exaggerates differences between layers. The slab's free faces can set its gap. The melt's height is fixed by an assumed volume for each oxide, which the added thickness mostly repeats.", "note": "This is one small glass. Its step scatters from glass to glass by 0.6 to 1.2 V, depending on the layer, so only the mean of many is a prediction. A state's shares are as the DFT code divides it among the atoms, and another division would give other shares.", "zero_of_the_shifts": "The blank only adds HfO₂ to HfO₂, which should shift nothing, yet its vacuum step lies 0.26 ± 0.05 V from that of the stack with no layer, for an unknown cause. So the zero of these shifts is unsure by about that much, and those from the blank were mostly more negative than the measured ones.", "threshold_shift_of_all_cells_V": {"mean": -0.986, "standard_error": 0.088, "cells": 128, "mean_from_the_stack_with_no_layer": -0.721}, "r2SCAN": {"vacuum_step_hafnia_less_silica_eV": -0.637, "slab_gap_eV": 4.055, "highest_filled_state_shares": {"O": 0.94, "Si": 0.01, "Hf": 0.03, "Ba": 0.02, "Ga": 0.0}, "lowest_empty_state_shares": {"O": 0.57, "Si": 0.08, "Hf": 0.07, "Ba": 0.25, "Ga": 0.02}, "threshold_shift_V": -0.465, "largest_force_left_eV_per_angstrom": 0.102, "dopants": {"Ba": {"effective_coordination_number": 5.82, "oxygen_bond_angstrom": 2.716, "share_of_its_oxygens_on_Si": 0.57, "share_of_its_oxygens_on_Hf": 0.53}, "Ga": {"effective_coordination_number": 3.98, "oxygen_bond_angstrom": 1.861, "share_of_its_oxygens_on_Si": 0.14, "share_of_its_oxygens_on_Hf": 0.71}}, "Si_O_Si_bridges": 41, "oxygens_on_one_Si": 14, "O_O_bonds": 0}, "structure_from_the_learned_potentials": {"cell_angstrom": [10.5, 10.5, 29.0], "elements": "O Si O Si O O Si Si O Si O Si O O O O Si O O O O Si Si O O O Si O O O O O Si O O O O Si O O O O Si O O Si Si Si O O O Si O O Si O O O O O O Si Si O O O O O Si Si Si Si O O O O O Hf O Hf O Hf O O O O Hf O O O Hf O O O Hf Hf O O O O O Hf O O O Hf O O O O O Hf Hf Hf Hf Hf Hf O O Hf O O O O Hf Hf O Hf O O Hf O Hf O O O O Hf Hf Hf O O O O O Ba O O O Ba Ba Ba Ga Ba O Ba O O Ga O O", "tags": "11000111100000111010100001100110101010001001010000001100100111111111110012121112111122121221121111122122122212211212212221221212222211112212121111111111111111111", "positions_angstrom": [[3.692, 8.523, 17.314], [6.849, 2.326, 10.996], [5.775, 4.204, 5.359], [0.482, 7.724, 6.003], [7.397, 4.171, 7.369], [2.774, 3.706, 9.804], [5.516, 10.278, 10.714], [2.945, 8.68, 15.801], [6.075, 5.735, 10.723], [7.151, 4.893, 5.922], [1.87, 5.605, 8.238], [2.647, 4.184, 8.248], [4.549, 8.046, 6.26], [10.038, 4.964, 7.234], [6.982, 2.733, 9.45], [5.096, 3.115, 16.817], [5.818, 6.925, 9.706], [0.224, 9.252, 5.458], [7.272, 7.768, 9.719], [6.677, 8.81, 7.373], [5.53, 1.367, 11.163], [1.114, 0.074, 5.911], [10.056, 5.0, 5.603], [2.691, 8.866, 8.164], [0.391, 0.531, 7.279], [2.153, 5.797, 11.284], [2.693, 4.287, 11.322], [0.072, 7.45, 7.578], [1.223, 1.496, 5.13], [10.467, 6.232, 9.839], [0.228, 1.381, 12.1], [8.544, 4.627, 5.098], [3.192, 8.676, 9.715], [0.797, 4.043, 5.122], [1.761, 3.457, 12.336], [3.434, 2.932, 5.414], [6.644, 10.212, 9.507], [5.918, 7.465, 6.892], [4.088, 4.281, 7.513], [10.306, 6.548, 5.12], [2.175, 7.291, 15.455], [8.363, 1.619, 7.464], [0.286, 5.98, 8.259], [0.135, 7.175, 12.358], [2.669, 10.062, 5.964], [7.126, 6.801, 16.797], [9.507, 0.617, 8.086], [7.537, 9.067, 8.719], [5.611, 6.534, 8.184], [2.092, 7.518, 5.951], [8.942, 9.605, 8.191], [4.738, 3.371, 6.317], [8.151, 1.584, 11.563], [9.827, 1.051, 9.626], [7.131, 2.637, 7.854], [1.788, 3.089, 7.376], [5.93, 5.775, 13.358], [5.706, 2.26, 7.087], [6.842, 6.506, 5.955], [8.203, 7.159, 15.673], [3.92, 10.049, 10.246], [9.492, 0.733, 11.205], [5.692, 4.898, 12.082], [4.394, 7.623, 10.041], [4.153, 4.315, 12.028], [1.852, 8.232, 10.57], [5.929, 9.403, 11.974], [1.685, 1.624, 14.253], [0.774, 2.475, 13.194], [0.951, 6.857, 11.032], [1.808, 2.898, 5.738], [3.081, 8.616, 6.598], [0.704, 0.54, 18.122], [2.041, 9.06, 23.898], [0.202, 2.974, 18.222], [5.541, 9.058, 23.893], [5.569, 0.258, 20.204], [0.248, 7.015, 19.691], [8.958, 8.061, 19.754], [3.792, 2.66, 23.46], [1.973, 0.215, 20.279], [3.845, 1.591, 19.871], [5.35, 8.06, 19.653], [5.37, 2.847, 19.655], [3.794, 4.13, 22.069], [7.293, 4.129, 22.078], [5.7, 4.4, 18.21], [2.05, 6.617, 23.842], [0.507, 8.281, 18.122], [0.29, 4.133, 22.081], [7.29, 2.656, 23.464], [1.899, 9.958, 16.214], [5.521, 0.063, 16.328], [9.04, 6.616, 23.849], [3.808, 6.694, 19.795], [0.211, 1.601, 19.799], [3.729, 5.263, 18.266], [3.709, 0.382, 18.316], [2.002, 5.497, 20.231], [2.044, 3.809, 23.889], [7.295, 1.404, 21.878], [5.42, 9.699, 18.178], [3.799, 6.658, 21.883], [0.283, 1.407, 21.883], [0.31, 5.582, 18.193], [5.544, 5.247, 22.366], [0.288, 9.378, 22.084], [7.294, 6.656, 21.887], [7.374, 3.174, 18.216], [3.789, 9.378, 22.077], [9.039, 3.807, 23.898], [9.116, 4.253, 18.494], [1.886, 4.263, 18.415], [3.792, 7.909, 23.47], [2.046, 9.515, 18.48], [0.29, 7.912, 23.477], [9.041, 5.248, 22.373], [3.668, 9.169, 14.457], [5.542, 1.364, 23.83], [7.291, 7.908, 23.474], [3.79, 1.403, 21.878], [9.044, 0.394, 20.168], [7.293, 9.376, 22.079], [5.542, 6.614, 23.843], [1.274, 1.55, 16.352], [0.289, 2.66, 23.468], [9.044, 2.879, 20.06], [5.542, 10.492, 22.36], [0.293, 6.659, 21.892], [9.039, 9.06, 23.902], [2.039, 10.496, 22.366], [5.538, 3.806, 23.89], [7.285, 7.086, 19.814], [6.862, 8.18, 17.679], [7.06, 0.611, 18.144], [9.05, 5.556, 20.213], [2.039, 1.368, 23.834], [9.039, 10.496, 22.367], [7.338, 1.727, 19.802], [2.044, 5.249, 22.368], [2.272, 8.002, 19.849], [9.037, 1.365, 23.841], [2.221, 2.773, 19.711], [5.64, 5.528, 20.148], [2.112, 3.42, 16.553], [9.074, 9.633, 17.256], [10.1, 3.346, 13.89], [7.273, 2.007, 15.142], [6.633, 3.581, 11.972], [7.827, 7.755, 12.568], [1.292, 9.512, 13.108], [3.981, 5.143, 15.101], [6.341, 1.734, 16.698], [5.17, 0.59, 13.936], [9.937, 1.327, 15.845], [10.49, 5.906, 15.252], [5.801, 5.915, 16.561], [9.068, 4.202, 16.405], [8.914, 2.774, 15.288], [9.393, 9.722, 11.671], [7.594, 5.846, 18.148]]}, "structure_after_r2SCAN": {"cell_angstrom": [10.5, 10.5, 29.0], "elements": "O Si O Si O O Si Si O Si O Si O O O O Si O O O O Si Si O O O Si O O O O O Si O O O O Si O O O O Si O O Si Si Si O O O Si O O Si O O O O O O Si Si O O O O O Si Si Si Si O O O O O Hf O Hf O Hf O O O O Hf O O O Hf O O O Hf Hf O O O O O Hf O O O Hf O O O O O Hf Hf Hf Hf Hf Hf O O Hf O O O O Hf Hf O Hf O O Hf O Hf O O O O Hf Hf Hf O O O O O Ba O O O Ba Ba Ba Ga Ba O Ba O O Ga O O", "tags": "11000111100000111010100001100110101010001001010000001100100111111111110012121112111122121221121111122122122212211212212221221212222211112212121111111111111111111", "positions_angstrom": [[3.776, 8.624, 17.094], [6.868, 2.348, 10.982], [5.775, 4.204, 5.359], [0.482, 7.724, 6.003], [7.397, 4.171, 7.369], [2.85, 3.72, 9.782], [5.508, 10.324, 10.682], [2.997, 8.81, 15.608], [6.068, 5.7, 10.651], [7.151, 4.893, 5.922], [1.87, 5.605, 8.238], [2.647, 4.184, 8.248], [4.549, 8.046, 6.26], [10.038, 4.964, 7.234], [7.023, 2.765, 9.443], [5.149, 3.212, 16.588], [5.823, 6.936, 9.7], [0.224, 9.252, 5.458], [7.272, 7.777, 9.72], [6.677, 8.81, 7.373], [5.523, 1.425, 11.083], [1.114, 0.074, 5.911], [10.056, 5.0, 5.603], [2.691, 8.866, 8.164], [0.391, 0.531, 7.279], [2.194, 5.829, 11.245], [2.753, 4.328, 11.281], [0.072, 7.45, 7.578], [1.223, 1.496, 5.13], [10.476, 6.228, 9.837], [0.248, 1.37, 12.029], [8.544, 4.627, 5.098], [3.2, 8.695, 9.712], [0.797, 4.043, 5.122], [1.803, 3.452, 12.204], [3.434, 2.932, 5.414], [6.638, 10.225, 9.479], [5.918, 7.465, 6.892], [4.088, 4.281, 7.513], [10.306, 6.548, 5.12], [2.17, 7.454, 15.264], [8.363, 1.619, 7.464], [0.286, 5.98, 8.259], [0.172, 7.178, 12.354], [2.669, 10.062, 5.964], [7.224, 6.939, 16.526], [9.507, 0.617, 8.086], [7.537, 9.067, 8.719], [5.611, 6.534, 8.184], [2.092, 7.518, 5.951], [8.942, 9.605, 8.191], [4.738, 3.371, 6.317], [8.153, 1.581, 11.545], [9.831, 1.074, 9.604], [7.131, 2.637, 7.854], [1.788, 3.089, 7.376], [5.989, 5.857, 13.276], [5.706, 2.26, 7.087], [6.842, 6.506, 5.955], [8.267, 7.311, 15.367], [3.917, 10.081, 10.208], [9.491, 0.736, 11.171], [5.738, 4.925, 12.045], [4.408, 7.648, 10.041], [4.188, 4.36, 12.033], [1.852, 8.243, 10.546], [5.896, 9.501, 11.972], [1.76, 1.687, 14.113], [0.816, 2.5, 13.063], [0.965, 6.867, 11.016], [1.808, 2.898, 5.738], [3.081, 8.616, 6.598], [0.763, 0.652, 17.891], [2.147, 9.214, 23.614], [0.311, 3.087, 17.899], [5.647, 9.212, 23.61], [5.672, 0.405, 19.916], [0.344, 7.143, 19.423], [9.055, 8.212, 19.492], [3.898, 2.815, 23.176], [2.085, 0.375, 20.006], [3.942, 1.735, 19.592], [5.452, 8.203, 19.388], [5.463, 2.994, 19.404], [3.9, 4.284, 21.785], [7.399, 4.283, 21.794], [5.787, 4.53, 17.943], [2.156, 6.771, 23.558], [0.61, 8.407, 17.878], [0.396, 4.287, 21.797], [7.396, 2.81, 23.18], [1.989, 10.106, 16.017], [5.6, 0.158, 16.061], [9.146, 6.77, 23.565], [3.909, 6.858, 19.507], [0.3, 1.752, 19.533], [3.815, 5.413, 17.965], [3.802, 0.517, 18.042], [2.099, 5.642, 19.936], [2.15, 3.963, 23.606], [7.401, 1.558, 21.594], [5.51, 9.837, 17.922], [3.905, 6.812, 21.6], [0.389, 1.561, 21.599], [0.402, 5.714, 17.907], [5.65, 5.401, 22.082], [0.394, 9.533, 21.8], [7.4, 6.811, 21.603], [7.461, 3.346, 17.975], [3.896, 9.532, 21.793], [9.145, 3.962, 23.614], [9.217, 4.396, 18.198], [1.988, 4.424, 18.133], [3.898, 8.063, 23.186], [2.135, 9.657, 18.249], [0.397, 8.066, 23.193], [9.147, 5.402, 22.09], [3.72, 9.246, 14.248], [5.648, 1.518, 23.546], [7.397, 8.063, 23.19], [3.896, 1.557, 21.594], [9.139, 0.546, 19.878], [7.399, 9.53, 21.795], [5.648, 6.768, 23.559], [1.289, 1.733, 16.185], [0.395, 2.814, 23.184], [9.158, 3.032, 19.769], [5.648, 10.646, 22.077], [0.399, 6.813, 21.608], [9.145, 9.214, 23.618], [2.145, 10.65, 22.082], [5.644, 3.96, 23.606], [7.394, 7.227, 19.536], [6.941, 8.317, 17.395], [7.149, 0.776, 17.863], [9.153, 5.705, 19.932], [2.145, 1.522, 23.55], [9.145, 10.65, 22.083], [7.431, 1.887, 19.527], [2.15, 5.403, 22.084], [2.374, 8.15, 19.612], [9.143, 1.519, 23.557], [2.325, 2.915, 19.395], [5.746, 5.673, 19.842], [2.175, 3.613, 16.25], [9.163, 9.752, 17.056], [10.146, 3.417, 13.685], [7.288, 2.142, 14.86], [6.658, 3.596, 11.967], [7.762, 7.876, 12.661], [1.297, 9.521, 13.044], [3.964, 5.357, 14.956], [6.396, 1.84, 16.423], [4.935, 0.849, 13.788], [9.969, 1.44, 15.63], [10.56, 5.974, 14.957], [5.911, 6.032, 16.317], [9.11, 4.319, 16.133], [8.93, 2.872, 15.044], [9.389, 9.722, 11.612], [7.763, 6.024, 17.853]]}, "run_times": ["melt and quench of 2 cells with the learned potential PET-MAD, 64 runs (161 atoms): 2,061 to 5,702 s each on 4 vCPUs (AMD EPYC, Intel Xeon).", "r²SCAN relaxation, 128 runs (161 atoms): 118 to 1,322 s each on 16 vCPUs (AMD EPYC, Intel Xeon).", "HSE06 single point, 4 runs (161 atoms): 533 to 965 s each on 16 vCPUs (AMD EPYC, Intel Xeon)."]}